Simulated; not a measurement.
{"formula": "CuGaTe2", "space_group": "P3m1", "property": "band gap", "method": {"name": "HSE06, without phonons or spin–orbit coupling, but for the values that name the coupling", "program": "dft", "known_error": "In our tests HSE06 closed several narrow gaps, of up to 0.3 eV, and an optical one of 0.75 eV. A zero can also be false where the real crystal has a lower symmetry."}, "notes": ["The calculation keeps the crystal's symmetry, so it could miss a gap that needs orbitals or charges to order, or atoms to pair.", "The remaining notes are on the crystal's structure and ground state.", "r²SCAN+rVV10 puts Cu's and Ag's filled d levels too high, so such a compound's gap is typically 0.6 to 1.1 eV too narrow, and can close."], "structure": {"cell": {"a": 4.24, "c": 6.964}, "sites": [["Cu", "1a", 0, 0, 0], ["Ga", "1b", "1/3", "2/3", 0.4562], ["Te", "1a", 0, 0, 0.626], ["Te", "1b", "1/3", "2/3", 0.0898]], "relaxed_in": "r²SCAN+rVV10", "starting_structure": "a calculated one from the Alexandria database"}, "values": {"band_gap_eV": 0.0, "band_gap_with_spin_orbit_eV": 0.0}, "measured": ["Measured on CuGaTe2 (chalcopyrite, I-42d): band gap 1.23 eV.", "Measured on CuGaTe2 (chalcopyrite, I-42d): band gap 1.2 eV (300 K).", "Measured on CuGaTe2 (phase not stated): band gap 1.23 eV (298 K, direct)."], "ground_state": {"method": "r²SCAN+rVV10", "program": "dft", "energy_above_hull_meV_per_atom": 76, "band_gap_eV": 0.0, "band_gap_with_spin_orbit_eV": 0.0, "magnetic_order": "none"}, "notes_on_the_results": {"notes": ["The bands touch, cross or nearly do, so any gap is under 0.05 eV.", "The band edges aren't followed once the gap has closed, so how far the bands overlap or have crossed is unknown.", "When HSE06 is made self-consistent with spin–orbit coupling, any gap is still under 0.05 eV.", "The remaining notes are on the crystal's structure and ground state.", "The crystal lies 76 meV per atom above another structure of this formula, a measured one (COD 1542204) in space group I-42d."]}, "run_times": {"this_property": ["HSE06 single point with band energies (4 atoms, 196 k-points, bands at 7 k-points): 89 s on 16 vCPUs (AMD EPYC).", "HSE06 single point (4 atoms, 196 k-points): 31 s on 16 vCPUs (AMD EPYC).", "HSE06+SOC single point with band energies, 2 runs (4 atoms, 196 k-points): 4.4 min (bands at 2 k-points) and 8.8 min (bands at 20 k-points) on 16 vCPUs.", "Together these used 4.1 vCPU-hours."]}}